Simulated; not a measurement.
{"formula": "Si5O(PO4)6", "space_group": "R-3", "property": "point defect", "of": {"defect": "Al on Si's site", "site": ["Si", "6c", 0, 0, 0.4342]}, "method": {"name": "DD-RSH-CAM supercell at one k-point, with the atoms held where r²SCAN left them after a search in PBEsol, and corrected for its size", "program": "VASP 6.6.1, with our DFT code for the band gap and the permittivities, and pydefect 0.10.1 for the correction", "known_error": "Four deep acceptors' levels were 0.4 to 1.2 eV deeper than measured."}, "notes": ["Only the nearest neighbours are listed, so longer bonds may be left out.", "In our tests on nine oxides of Zn, Cd or main-group metals, DD-RSH-CAM's gap was always wider than the measured one, by 0.7 eV on average. So this gap may be too wide, and levels may lie nearer one edge or both than is given.", "The remaining notes are on the crystal's structure and ground state.", "The gap in r²SCAN is typically 20 to 30% too narrow, by our tests."], "caution": "Some of these results are doubtful; see the notes after them.", "values": {"host_band_gap_eV": 10.91, "stable_charges": [0, -1], "further_charges_may_be_stable": true, "transition_levels": [{"charges": "0/-1", "above_valence_band_eV": 2.64, "below_conduction_band_eV": 8.27}]}, "structure": {"cell": {"a": 7.868, "c": 24.196}, "sites": [["Si", "3a", 0, 0, 0], ["Si", "6c", 0, 0, 0.1799], ["Si", "6c", 0, 0, 0.4342], ["P", "18f", 0.0191, 0.2856, 0.9075], ["O", "3b", 0, 0, 0.5], ["O", "18f", 0.0206, 0.8188, 0.4101], ["O", "18f", 0.0647, 0.2092, 0.9593], ["O", "18f", 0.0804, 0.8742, 0.7783], ["O", "18f", 0.0828, 0.87, 0.1374]], "relaxed_in": "r²SCAN", "starting_structure": "a calculated one from the Materials Project"}, "ground_state": {"method": "r²SCAN", "program": "our DFT code", "energy_above_hull_meV_per_atom": 0, "magnetic_order": "none"}, "notes_on_the_results": {"notes": ["Charges from +1 to −1 were calculated, in a supercell of 108 atoms whose images lie 9.3 Å apart. There, at one mean-value k-point, away from Γ, VASP relaxed ten defect structures with PBEsol, and then, with r²SCAN, the best at each charge that the defect held. A relaxation stops, often at its first step in the second functional, once it is predicted to gain under 4 meV more in the first or 8 meV in the second, and that gain is counted. One that runs out of steps may have up to 50 meV left. The size correction (after Kumagai and Oba) uses a static permittivity of 5.0 to 5.4 by axis. Of three sites it is on the one that is lowest at a charge of −1, by 0.03 and 0.22 eV in PBEsol. Its other charges were started only there, and on another site its levels may differ.", "VASP then ran DD-RSH-CAM on two of the defect's structures and on the perfect cell, with the atoms held. Those are the states that were stable in r²SCAN or might become so, and the hybrid hasn't tested any other charge. The valence-band top is the perfect cell's highest level, moved by r²SCAN's step from its k-point to the true top, and the gap of 10.9 eV is DD-RSH-CAM's by our DFT code. DD-RSH-CAM's share of exact exchange falls from 100% at short range to 41% at long range, which is the inverse of the crystal's electronic permittivity, and is half way between at 0.3 Å.", "As the Fermi level rises through the gap, the defect's charge goes from 0 to −1. (0/−1) lies 2.64 eV above the valence-band top and 8.27 eV below the conduction-band bottom. No positive state was found to be stable in the gap (but no starting structure put a second hole into the first one's distortion).", "Counting from the valence-band top, the study from r²SCAN's energies, in HSE06's gap of 7.8 eV, has (0/−1) at 1.72 eV. That puts (0/−1) 6.12 eV below HSE06's conduction-band bottom. That study's energy at a charge of 0 isn't plain r²SCAN's, whose self-interaction tends to spread a carrier. The trapped hole's energy is taken from its orbital, as calculated in the same structure without that carrier.", "At a charge of −1, it has 4 O at 1.70 to 1.73 Å, where Si had 4 O at 1.59 to 1.62 Å. At a charge of 0, with one unpaired electron and 80% of the atoms' spin on one O, it has 4 O at 1.70 to 1.78 Å, where Si had 4 O at 1.59 to 1.62 Å.", "At a charge of 0, DD-RSH-CAM leaves a force of 1.8 eV/Å, net of any in the perfect cell, on an atom, so that state might gain up to some tenths of an eV by relaxing. With self-interaction taken out, the study in r²SCAN traps a hole 1.72 eV from the valence-band top, at a charge of 0. Methods can differ by half an eV or more on such a carrier, even on one structure."]}, "run_times": {"this_property": ["Our DFT code, r²SCAN DFPT permittivity and Born charges with their ground state (36 atoms, 25 k-points, further k-points of its own for the field's response): 21 s on 16 vCPUs (AMD EPYC).", "Our DFT code, RPA@r²SCAN dielectric matrix at one q-point with its ground state (36 atoms, 1 k-point, 1,804 empty bands, 150 eV screening cutoff): 44 s on 16 vCPUs (AMD EPYC).", "Our DFT code, DD-RSH-CAM single point (36 atoms, 16 k-points): 63 s on 16 vCPUs (AMD EPYC).", "Our DFT code, DD-RSH-CAM's screened stand-in single point with band energies (36 atoms, 16 k-points, bands at 1 k-point): 82 s on 16 vCPUs (AMD EPYC).", "Our DFT code, r²SCAN single point (36 atoms, 25 k-points): 10 s on 4 vCPUs (AMD EPYC).", "Our DFT code, HSE06 single point with band energies (36 atoms, 16 k-points, bands at 1 k-point): 66 s on 16 vCPUs (AMD EPYC).", "Our DFT code, r²SCAN single point with band energies (36 atoms, 4×4×4 k-mesh, bands at 4 k-points): 8 s on 16 vCPUs (AMD EPYC).", "Our DFT code, r²SCAN DFPT Γ-point phonons, permittivity and Born charges with their ground state (36 atoms, 25 k-points, further k-points of its own for the field's response): 82 s on 16 vCPUs (AMD EPYC).", "pydefect, finite-size charge corrections, 17 runs: 2 to 4 s each on 4 vCPUs (AMD EPYC), summing to 43 s.", "Its runs, timed or not, include those on the perfect crystal, and the semilocal search for the defect's structures."]}}